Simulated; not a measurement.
{"series": "Binding of C₃H₄N₂, to give Fe(III) with n × imidazole, at a net charge of +3", "what_changes": "the number of ligands, n", "about": "These values are gathered from the members' own records, and the series may have further members that aren't given here. A pair of members is compared in the methods that have both. The methods disagree on it if two put it in opposite orders, each by more than any stated margin, and it's otherwise too close to tell if one is within that margin. Signs are counted likewise. A percentage is null where the mean size is within the margin. Agreement between methods doesn't show that they're right.", "quantities": [{"quantity": "log₁₀ K of binding, with 12 outer waters", "methods_and_checks": ["Single points in def2-TZVPD and SMD water, with any CCSD(T) in a local approximation (DLPNO) and near its basis limit, on B3LYP-D4's structures and vibrations of the lowest forms that a learned potential proposed, at 25 °C. Any CCSD(T) has ωB97M-V's outer waters. All methods share their arrangements, which scatter by about 6 kJ/mol a solute, so small differences between members may be chance. Against 553 binding constants that were measured, or follow from measured constants, ωB97M-V's values with 12 outer waters were 2.5 powers of ten off on average (50% of their mean size), with a mean error of +1.8. The other methods' average misses were: PBE0-D3(BJ) 3.3, r²SCAN-D4 2.9, CCSD(T) 2.5 (on 131). Between like-charged cases that differ only in the ion or the ligand, the 2741 changes were off by 67% of their measured mean size, and 92% of the 1754 of a power of ten or more had the right sign. Within one oxidation state, the 2708 changes were off by 67% of their measured mean size, and 92% of the 1736 of a power of ten or more had the right sign. The check of ωB97M-V, whose marks were 2 powers of ten, 50% and 85%, was missed."], "members": [{"member": "n = 1", "note": "[Fe(H₂O)₆]³⁺ + C₃H₄N₂ ⇌ [Fe(C₃H₄N₂)(H₂O)₅]³⁺ + H₂O.", "ωB97M-V": 3.4, "PBE0-D3(BJ)": 3.7, "r²SCAN-D4": 3.0}, {"member": "n = 2", "note": "[Fe(C₃H₄N₂)(H₂O)₅]³⁺ + C₃H₄N₂ ⇌ [Fe(C₃H₄N₂)₂(H₂O)₄]³⁺ + H₂O.", "ωB97M-V": 5.3, "PBE0-D3(BJ)": 5.0, "r²SCAN-D4": 4.2}, {"member": "n = 3", "note": "[Fe(C₃H₄N₂)₂(H₂O)₄]³⁺ + C₃H₄N₂ ⇌ [Fe(C₃H₄N₂)₃(H₂O)₃]³⁺ + H₂O.", "ωB97M-V": 1.4, "PBE0-D3(BJ)": 1.1, "r²SCAN-D4": 0.9}], "agreement": {"margin": 0.5, "all methods": {"on_each_member's_sign": {"agree": 3, "disagree": 0}, "on_each_pair's_order": {"agree": 3, "disagree": 0}}, "PBE0-D3(BJ) against ωB97M-V": {"on_each_member's_sign": {"agree": 3, "disagree": 0}, "on_each_pair's_order": {"agree": 3, "disagree": 0}, "mean_difference": -0.1, "mean_absolute_difference_as_percent_of_the_mean_size": 8.9, "mean_absolute_difference_in_changes_between_members_as_percent_of_their_mean_size": 15.4}, "r²SCAN-D4 against ωB97M-V": {"on_each_member's_sign": {"agree": 3, "disagree": 0}, "on_each_pair's_order": {"agree": 3, "disagree": 0}, "mean_difference": -0.667, "mean_absolute_difference_as_percent_of_the_mean_size": 19.8, "mean_absolute_difference_in_changes_between_members_as_percent_of_their_mean_size": 17.9}}}, {"quantity": "log₁₀ K of binding, with no outer waters", "methods_and_checks": ["Single points in def2-TZVPD and SMD water, with any CCSD(T) in a local approximation (DLPNO) and near its basis limit, on B3LYP-D4's structures and vibrations of the lowest forms that a learned potential proposed, at 25 °C. Each species' form was chosen by ωB97M-V, allowing for outer waters, and so needn't be its lowest without them, or in another method. Against 553 binding constants that were measured, or follow from measured constants, ωB97M-V's values with no outer waters were 9.3 powers of ten off on average (185% of their mean size), with a mean error of +9.3. The other methods' average misses were: PBE0-D3(BJ) 10.0, r²SCAN-D4 10.1, LC-ωPBE-D3(BJ) 10.4, CCSD(T) 9.1 (on 188). Between like-charged cases that differ only in the ion or the ligand, the 2741 changes were off by 121% of their measured mean size, and 93% of the 1754 of a power of ten or more had the right sign. Within one oxidation state, the 2708 changes were off by 120% of their measured mean size, and 93% of the 1736 of a power of ten or more had the right sign. The check of ωB97M-V, whose marks were 2 powers of ten, 50% and 85%, was missed."], "members": [{"member": "n = 1", "note": "[Fe(H₂O)₆]³⁺ + C₃H₄N₂ ⇌ [Fe(C₃H₄N₂)(H₂O)₅]³⁺ + H₂O.", "ωB97M-V": 5.6, "PBE0-D3(BJ)": 6.5, "r²SCAN-D4": 5.9, "LC-ωPBE-D3(BJ)": 7.0}, {"member": "n = 2", "note": "[Fe(C₃H₄N₂)(H₂O)₅]³⁺ + C₃H₄N₂ ⇌ [Fe(C₃H₄N₂)₂(H₂O)₄]³⁺ + H₂O.", "ωB97M-V": 6.0, "PBE0-D3(BJ)": 6.6, "r²SCAN-D4": 5.8, "LC-ωPBE-D3(BJ)": 7.3}, {"member": "n = 3", "note": "[Fe(C₃H₄N₂)₂(H₂O)₄]³⁺ + C₃H₄N₂ ⇌ [Fe(C₃H₄N₂)₃(H₂O)₃]³⁺ + H₂O.", "ωB97M-V": 5.3, "PBE0-D3(BJ)": 5.7, "r²SCAN-D4": 5.0, "LC-ωPBE-D3(BJ)": 6.7}], "agreement": {"margin": 0.5, "all methods": {"on_each_member's_sign": {"agree": 3, "disagree": 0}, "on_each_pair's_order": {"agree": 1, "disagree": 0, "too_close_to_tell": 2}}, "PBE0-D3(BJ) against ωB97M-V": {"on_each_member's_sign": {"agree": 3, "disagree": 0}, "on_each_pair's_order": {"agree": 1, "disagree": 0, "too_close_to_tell": 2}, "mean_difference": 0.633, "mean_absolute_difference_as_percent_of_the_mean_size": 11.2, "mean_absolute_difference_in_changes_between_members_as_percent_of_their_mean_size": null}, "r²SCAN-D4 against ωB97M-V": {"on_each_member's_sign": {"agree": 3, "disagree": 0}, "on_each_pair's_order": {"agree": 1, "disagree": 0, "too_close_to_tell": 2}, "mean_difference": -0.0667, "mean_absolute_difference_as_percent_of_the_mean_size": 4.7, "mean_absolute_difference_in_changes_between_members_as_percent_of_their_mean_size": null}, "LC-ωPBE-D3(BJ) against ωB97M-V": {"on_each_member's_sign": {"agree": 3, "disagree": 0}, "on_each_pair's_order": {"agree": 1, "disagree": 0, "too_close_to_tell": 2}, "mean_difference": 1.37, "mean_absolute_difference_as_percent_of_the_mean_size": 24.3, "mean_absolute_difference_in_changes_between_members_as_percent_of_their_mean_size": null}}}, {"quantity": "the product's shortest bond from the centre to that ligand, in Å", "methods_and_checks": ["B3LYP-D4 in C-PCM water, with no outer waters. Each species' form was chosen by ωB97M-V, allowing for outer waters, and so needn't be its lowest without them, or in another method."], "members": [{"member": "n = 1", "note": "In [Fe(C₃H₄N₂)(H₂O)₅]³⁺.", "B3LYP-D4": 2.022}, {"member": "n = 2", "note": "In [Fe(C₃H₄N₂)₂(H₂O)₄]³⁺.", "B3LYP-D4": 2.038}, {"member": "n = 3", "note": "In [Fe(C₃H₄N₂)₃(H₂O)₃]³⁺.", "B3LYP-D4": 2.051}]}]}